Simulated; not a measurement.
{"subject": "Segregation of Cu in place of Ni to the Σ5 (310)[001] symmetric tilt boundary of NiSi2 (fluorite)", "series": ["Guests in place of Ni at the Σ5 (310)[001] symmetric tilt boundary of NiSi2 (fluorite), in which the guest changes", "Cu in place of Ni at the grain boundaries of NiSi2 (fluorite), in which the boundary changes"], "method": "Plane-wave PAW r²SCAN, at a cutoff of 480 eV, with no spin–orbit coupling, zero-point energy or entropy. The periodic cell has 168 sites and one guest for every 0.92 nm² of the boundary, 10.1 Å from its images. Its size is fixed, and its second boundary, whose atoms are held, is 12.3 Å away. The learned potential PET-MAD proposed forms at the boundary from 47 starts. r²SCAN relaxed 6 of those forms, mostly the likeliest to be lowest. The perfect crystal, in a cell of 96 sites, was searched likewise. Throughout, the perfect crystal included, the guest replaces one Ni atom. It may prefer another sort of site, which isn't compared here. A guest beside a vacancy wasn't tried, and a large one may lie lower there. Relaxations ran to 0.015 eV/Å, looser than the program's default, on 4 k-points with a Gaussian smearing of 0.25 eV. Each energy is a single point on 28 k-points, at a smearing of 0.15 eV, with a search for lower electronic states, extrapolated to no smearing. In those the program solves a few k-points and interpolates to the rest, which isn't its default, and the search's trials take a coarser mesh. The other cells' meshes are about as dense. The other methods are such single points on r²SCAN's lowest structures, scaled to their own volume of NiSi2: PBEsol (360 eV, lengths × 1.0007) and RPBE (360 eV, lengths × 1.0174). Neighbours are an element's atoms up to 1.25 times as far as its nearest. A segregation energy is a form's energy less that of the guest's lowest form in the perfect crystal, so a negative one means that the boundary binds it. Whether the guest would dissolve or precipitate isn't tested.", "known_errors": "In our tests on 6 cases in conducting compounds, twice the area moved the lowest segregation energy by 0.03 eV on average (3% of the mean size, and at most 0.05 eV), and the change in the work of separation by 0.02 eV on average (2% of the mean size, and at most 0.03 eV). Harder searches on other potentials found a form over 0.05 eV lower, in the bulk or at the boundary, in 1 of 20 random cases, and on the faces in 1 of 20. The wider cells were of NiAl, RuAl and TiN, the searches were in those, ZrN and TaN, and neither had a silicide or an antisite. ", "lab_check": "Too few measurements could be compared to pass or fail our segregation energies in conducting compounds. Against the only one, a loosely measured free energy in NiAl, r²SCAN bound the guest too strongly, by 438% of the measured size.", "clean_boundary": {"method": "r²SCAN", "crystal": "fluorite", "sigma": 5, "disorientation_deg": 36.87, "energy_J_m2": 0.841, "excess_volume_A": 0.36, "roomiest_hole_radius_A": 2.58, "roomiest_hole_radius_in_the_bulk_A": 2.33, "repeat_in_coincidence_cells": 1, "found_by": "A search of 4,698 trials on interatomic potentials, ranked by the learned PET-MAD, varied the grains' slide, the boundary's number of atoms and its repeat, at the crystal's composition. r²SCAN relaxed the lowest candidates, and this is the lowest of those that ended soundly, or the simplest that ties with it."}, "in_the_perfect_crystal": [{"form": "in place of Ni", "r²SCAN": {"site_without_the_guest": {"neighbours": "8 Si at a mean 2.33 Å", "Voronoi_volume_A3": 11.0}, "guest_to_neighbours_A": {"Si": [2.38, 2.38, 2.38, 2.38, 2.38, 2.38, 2.38, 2.38]}, "guest_Voronoi_volume_A3": 11.7, "largest_move_of_the_host_A": 0.05, "guest_Bader_charge_e": -0.67}}], "at_the_boundary": [{"form": "in place of Ni, 0.2 Å from the plane", "such_places_per_nm2": 2.18, "r²SCAN": {"site_without_the_guest": {"neighbours": "5 Si at a mean 2.38 Å and 3 Ni at a mean 2.55 Å", "Voronoi_volume_A3": 13.3}, "guest_to_neighbours_A": {"Si": [2.31, 2.42, 2.42, 2.49, 2.83], "Ni": [2.41, 2.46, 2.64]}, "guest_Voronoi_volume_A3": 14.4, "largest_move_of_the_host_A": 0.29, "guest_Bader_charge_e": -0.06, "segregation_energy_eV": -1.45}}, {"form": "in place of Ni, 1.0 Å from the plane (the roomiest site)", "such_places_per_nm2": 2.18, "r²SCAN": {"site_without_the_guest": {"neighbours": "7 Si at a mean 2.38 Å and 1 Ni at a mean 2.72 Å", "Voronoi_volume_A3": 13.3}, "guest_to_neighbours_A": {"Si": [2.35, 2.35, 2.36, 2.39, 2.45, 2.46, 2.9], "Ni": [2.77]}, "guest_Voronoi_volume_A3": 14.7, "largest_move_of_the_host_A": 0.27, "guest_Bader_charge_e": -0.28, "segregation_energy_eV": -0.79}}, {"form": "in place of Ni, 0.9 Å from the plane", "such_places_per_nm2": 2.18, "r²SCAN": {"site_without_the_guest": {"neighbours": "7 Si at a mean 2.35 Å and 1 Ni at a mean 2.51 Å", "Voronoi_volume_A3": 11.9}, "guest_to_neighbours_A": {"Si": [2.32, 2.39, 2.4, 2.41, 2.42, 2.45, 2.46], "Ni": [2.49]}, "guest_Voronoi_volume_A3": 12.7, "largest_move_of_the_host_A": 0.15, "guest_Bader_charge_e": -0.38, "segregation_energy_eV": -0.54}}, {"form": "in place of Ni, 2.0 Å from the plane (the tightest site)", "such_places_per_nm2": 2.18, "r²SCAN": {"site_without_the_guest": {"neighbours": "7 Si at a mean 2.30 Å and 1 Ni at a mean 2.43 Å", "Voronoi_volume_A3": 10.7}, "guest_to_neighbours_A": {"Si": [2.3, 2.31, 2.36, 2.36, 2.4, 2.4, 2.41], "Ni": [2.43]}, "guest_Voronoi_volume_A3": 11.6, "largest_move_of_the_host_A": 0.33, "guest_Bader_charge_e": -0.63, "segregation_energy_eV": -0.32}}, {"form": "in place of Ni, 3.0 Å from the plane", "such_places_per_nm2": 2.18, "r²SCAN": {"site_without_the_guest": {"neighbours": "8 Si at a mean 2.32 Å", "Voronoi_volume_A3": 10.8}, "guest_to_neighbours_A": {"Si": [2.32, 2.33, 2.34, 2.34, 2.34, 2.39, 2.4, 2.45]}, "guest_Voronoi_volume_A3": 11.5, "largest_move_of_the_host_A": 0.07, "guest_Bader_charge_e": -0.78, "segregation_energy_eV": -0.14}}, {"form": "in place of Ni, 2.7 Å from the plane", "such_places_per_nm2": 2.18, "r²SCAN": {"site_without_the_guest": {"neighbours": "8 Si at a mean 2.33 Å", "Voronoi_volume_A3": 11.0}, "guest_to_neighbours_A": {"Si": [2.35, 2.35, 2.36, 2.37, 2.37, 2.38, 2.4, 2.5]}, "guest_Voronoi_volume_A3": 11.8, "largest_move_of_the_host_A": 0.09, "guest_Bader_charge_e": -0.72, "segregation_energy_eV": -0.14}}], "lowest_form": {"segregation_energy_eV": {"r²SCAN": -1.45, "PBEsol": -1.28, "RPBE": -1.2}, "agreement": "The methods agree on the sign. In r²SCAN, PBEsol and RPBE the boundary binds the guest. They span 0.25 eV, or 17% of the largest."}, "cohesion": {"method": "The cell is parted at the weakest cut that was found for the clean boundary (others may be as weak) by 13 Å of vacuum, with a dipole correction, and relaxed. The change in the work of separation is the guest's energy on the faces less that in its lowest form at the boundary (Rice and Wang's measure), so a positive one strengthens it and a negative one embrittles it. This is ideal brittle parting, with no plasticity, and it matters only as far as the guest gathers there. r²SCAN relaxed 5 of the potential's forms on the faces.", "lab_check": "Too few measurements could be compared to pass or fail our changes to cohesion in conducting compounds. r²SCAN had the right sign for 0 of 2 guests that mechanical tests find to strengthen NiAl's boundaries, or for 2 of 2 with the guest left where the cut finds it. No other compound was checked.", "doubts": ["Some of these results are doubtful; see the notes after them."], "with_the_guest_in_its_lowest_form_on_or_just_under_either_face": {"form": "0.7 Å beneath the outermost plane of a face that ends in Ni, though open to the vacuum, with one Ni site left empty 2.8 Å away", "r²SCAN": {"site_without_the_guest": {"neighbours": "4 Si at a mean 2.23 Å"}, "guest_off_that_site_A": 2.82, "guest_to_neighbours_A": {"Si": [2.37, 2.38, 2.38, 2.39], "Ni": [2.54, 2.54, 2.62, 2.77]}, "largest_move_of_the_host_A": 0.41, "guest_Bader_charge_e": -0.01, "change_in_work_function_eV": 0.21, "segregation_energy_eV": -1.68}, "change_in_work_of_separation_eV_per_guest": {"r²SCAN": -0.22, "PBEsol": -0.31, "RPBE": -0.17}, "at_this_coverage": {"r²SCAN": {"J_m2": -0.04, "percent_of_the_clean_work": -1.6}}, "agreement": "The methods agree on the sign. In r²SCAN, PBEsol and RPBE it lowers the work of separation of the boundary. They span 0.14 eV, or 45% of the largest."}, "with_the_guest_left_where_that_cut_finds_it": {"form": "in place of Ni, 1.6 Å beneath the outermost plane of a face, though open to the vacuum", "r²SCAN": {"site_without_the_guest": {"neighbours": "5 Si at a mean 2.25 Å"}, "guest_to_neighbours_A": {"Si": [2.31, 2.31, 2.32, 2.34, 2.36]}, "largest_move_of_the_host_A": 0.07, "guest_Bader_charge_e": -0.31, "change_in_work_function_eV": -0.02, "segregation_energy_eV": -1.29}, "change_in_work_of_separation_eV_per_guest": {"r²SCAN": 0.16, "PBEsol": 0.11, "RPBE": 0.13}, "at_this_coverage": {"r²SCAN": {"J_m2": 0.03, "percent_of_the_clean_work": 1.2}}, "agreement": "The methods agree on the sign. In r²SCAN, PBEsol and RPBE it raises the work of this parting, which isn't the easiest. They span 0.05 eV, or 31% of the largest."}, "notes_on_the_results": {"doubts": ["Relaxed again without the guest, the host of the form that the cut leaves ends in another form, 0.23 eV below the clean parted cell in r²SCAN. The guest's energies there count from that host. If it takes that form only once the guest has gone, they're too high by as much.", "So its faces are metastable, and the value of a guest that disturbs them is unsure by up to about 0.9 eV."]}}, "structure": {"about": "The lowest form at the boundary, relaxed in r²SCAN, in Å, from the guest outwards. The boundary is normal to z.", "cell": [[5.386, 8.516, 0.0], [-5.386, 8.516, 0.0], [0.0, 0.0, 24.56]], "atoms": "Cu 0.00 0.00 0.00; Si -0.12 0.36 2.28; Ni 1.47 0.83 -1.71; Si -0.18 -2.00 1.35; Si -0.08 2.32 -0.70; Ni -1.50 -1.83 -0.67; Si 0.01 -0.90 -2.32; Ni -1.47 1.85 1.18; Si 2.83 0.06 -0.05; Si -2.92 -0.03 0.03; Si 2.58 0.35 2.31; Si -2.74 0.38 2.36; Si -2.63 -2.11 1.39; Si -2.59 2.48 -0.76; Si 2.74 -2.09 1.35; Si 0.08 1.65 -3.34; Si -2.65 -0.92 -2.48; Ni -1.46 -1.29 3.25; Si -0.08 -3.43 -1.62; Si 2.72 -0.94 -2.47; Si 2.78 2.52 -0.74; Si -0.14 3.04 2.84; Ni 1.24 1.31 3.87; Si 1.22 4.12 0.13; Ni -1.27 -0.06 -4.15; Ni -1.29 3.31 -2.52; Ni 3.91 -1.89 -0.68; Ni -3.94 0.85 -1.76; Ni 1.25 -3.66 2.16; Ni 1.35 -2.63 -3.31; Ni 3.89 1.88 1.21; Si -2.63 1.65 -3.38; Si 1.21 -4.45 0.12; Si 2.74 1.66 -3.38; Si -2.69 -3.50 -1.62; Si 2.71 -3.53 -1.63; Si -0.08 -0.39 4.81; Si 2.61 3.04 2.85; Si -0.09 -3.00 3.91; Si -2.76 3.03 2.84; Ni 3.91 -1.28 3.22; Si 0.04 -1.75 -4.97; Si -0.06 5.08 -1.65; Ni 5.38 0.00 0.01; Si 2.56 -0.40 4.83; Ni 1.25 4.88 2.17; Si 2.57 -2.99 3.92; Si -2.83 -0.41 4.84; Si -2.82 -2.99 3.94; Ni -4.14 1.30 3.86; Ni 4.10 -0.06 -4.15; Ni 1.39 2.52 -5.07; Si -2.65 -1.74 -4.97; Si 0.04 4.19 -4.17; Ni -1.32 -5.19 -2.51; Si 2.73 -1.75 -4.96; Si 0.03 0.82 -5.87; Si -0.12 2.15 5.53; Si 0.04 -4.33 -4.16; Ni 1.22 -2.11 5.64; Si -0.14 -5.49 2.85; Ni -1.46 3.82 4.71; Si -0.10 -6.26 -0.69; Si -2.62 0.82 -5.86; Si 2.59 2.15 5.53; Si -2.67 4.19 -4.16; Si 2.71 4.19 -4.17; Si 2.76 0.82 -5.86; Si -2.79 2.15 5.53; Ni -1.45 0.47 6.48; Si -0.18 6.55 1.31; Si -0.10 5.54 3.90; Ni -1.45 -4.70 4.71; Ni 1.40 -0.87 -6.64; Ni -1.32 -3.45 -5.81; Ni 1.36 5.90 -3.31; Si -0.11 -1.24 7.33; Si -0.14 -3.81 6.42; Si 0.03 3.38 -6.75; Ni 3.94 0.47 6.47; Si 0.05 -6.85 -3.36; Ni -3.98 -0.87 -6.64; Ni -1.32 5.07 -5.81; Si 2.58 -1.24 7.32; Ni -1.31 1.72 -7.57; Si 0.06 -2.58 -7.45; Si 2.59 -3.81 6.42; Ni 1.23 3.01 7.20; Si -2.81 -1.24 7.32; Si -0.14 4.71 6.42; Si 0.00 7.63 -2.29; Si -2.80 -3.81 6.42; Ni 1.39 -6.00 -5.08; Si -2.65 3.38 -6.75; Si 2.74 3.38 -6.75; Si -0.09 1.34 8.13; Si 0.06 0.01 -8.36; Si -2.68 -2.59 -7.49; Si 2.71 -2.59 -7.49; Si 0.04 6.77 -4.97; Si -0.11 -6.37 5.53; Si -0.11 -8.13 2.24; Si 0.03 -5.13 -6.75; Ni 1.21 6.41 5.64; Si 2.58 1.34 8.12; Si -2.81 1.35 8.12; Ni 4.08 1.71 -7.57; Ni -1.49 -2.92 8.13; Si -2.67 0.01 -8.38; Si 2.72 0.01 -8.38; Ni 1.27 -0.36 8.98; Ni 1.23 -5.51 7.20; Ni -1.30 -1.70 -9.05; Si -0.09 8.13 4.79; Ni 1.39 4.22 -8.42; Si 0.06 5.94 -7.45; Ni 1.39 -4.29 -8.42; Si 0.03 -7.70 -5.87; Si -0.13 3.87 8.90; Si 0.01 2.50 -9.44; Ni -4.12 -0.36 8.98; Si -5.33 0.01 -8.36; Ni -1.49 5.59 8.14; Si -0.11 -2.06 9.81; Si -0.13 -4.64 8.90; Si 2.56 3.86 8.92; Ni 4.09 -1.70 -9.05; Si -2.61 2.51 -9.44; Ni -1.46 2.21 9.77; Si -2.83 3.86 8.92; Si 2.77 2.51 -9.44; Ni 1.38 0.67 -10.12; Si -0.11 7.28 7.32; Si 0.01 -3.35 -9.93; Si 2.62 -2.10 10.01; Si -2.77 -2.10 10.01; Si -0.08 0.54 10.67; Ni 3.92 2.21 9.77; Si -0.09 -7.18 8.12; Ni -4.01 0.67 -10.12; Si -2.65 -3.36 -10.04; Si 2.74 -3.36 -10.04; Si -0.12 -0.87 -10.91; Si -2.69 0.44 10.65; Si 2.70 0.44 10.65; Si 0.01 -6.02 -9.44; Si 0.01 5.17 -9.93; Ni 1.16 -3.84 10.52; Si -2.59 -1.01 -10.97; Si 2.80 -1.01 -10.97; Ni 1.16 4.68 10.52; Ni -1.25 -1.13 11.61; Si -0.11 6.45 9.81; Ni -1.25 3.68 -11.09; Si -0.17 3.03 11.52; Ni -1.25 -4.83 -11.09; Si 1.44 1.46 -12.16; Si -2.67 3.30 11.61; Si 2.71 3.30 11.61; Ni 4.13 -1.13 11.61; Si 0.06 -2.98 -12.27; Si -0.17 -5.48 11.52; Ni 2.55 -2.96 -12.25; Si -3.95 1.46 -12.16; Ni -2.84 -2.96 -12.25; Si -0.08 -7.98 10.67; Si -0.12 7.65 -10.91; Si 0.06 5.54 -12.27"}, "run_times": ["relaxations with the learned potential PET-MAD, which propose the guest's sites, 3 runs (96 to 168 atoms): 64 to 517 s each on 16 vCPUs (AMD EPYC).", "r²SCAN relaxation, 10 runs (96 to 168 atoms): 52 to 793 s each on 8 vCPUs (AMD EPYC, Intel Xeon).", "r²SCAN single point, with a search for lower electronic states, in the DFT code, 2 runs (96 atoms): 416 to 832 s each on 8 vCPUs (AMD EPYC, Intel Xeon).", "PBEsol stresses of the perfect crystal, for its lattice, in the DFT code (3 atoms): 6 s on 16 vCPUs (AMD EPYC).", "PBEsol single point, with a search for lower electronic states, in the DFT code, 2 runs (96 atoms): 155 to 419 s each on 8 vCPUs (AMD EPYC, Intel Xeon).", "RPBE stresses of the perfect crystal, for its lattice, in the DFT code (3 atoms): 6 s on 16 vCPUs (AMD EPYC).", "RPBE single point, with a search for lower electronic states, in the DFT code, 2 runs (96 atoms): 210 to 265 s each on 8 vCPUs (AMD EPYC, Intel Xeon).", "r²SCAN single point, with a search for lower electronic states, in the DFT code, 4 runs (168 atoms): 38 to 48 s each on one H100.", "r²SCAN single point, with a search for lower electronic states, in the DFT code, 6 runs (168 atoms): 627 to 2,963 s each on 16 vCPUs (AMD EPYC, Intel Xeon).", "PBEsol single point, with a search for lower electronic states, in the DFT code (168 atoms): 298 s on 16 vCPUs (AMD EPYC).", "PBEsol single point, with a search for lower electronic states, in the DFT code, 2 runs (168 atoms): 21 to 25 s each on one H200.", "RPBE single point, with a search for lower electronic states, in the DFT code (168 atoms): 439 s on 16 vCPUs (AMD EPYC).", "RPBE single point, with a search for lower electronic states, in the DFT code, 2 runs (168 atoms): 23 s each on one H200.", "r²SCAN relaxation (168 atoms): 20 s on one H200.", "r²SCAN relaxation, 4 runs (168 atoms): 194 to 651 s each on 16 vCPUs (Intel Xeon).", "r²SCAN relaxation, 3 runs (168 atoms): 12 to 17 s each on one H100.", "r²SCAN single point, with a search for lower electronic states, in the DFT code (168 atoms): 51 s on one H200.", "PBEsol single point, with a search for lower electronic states, in the DFT code, 3 runs (168 atoms): 24 to 28 s each on one H100.", "RPBE single point, with a search for lower electronic states, in the DFT code, 3 runs (168 atoms): 25 to 31 s each on one H100."]}